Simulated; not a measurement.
{"formula": "SrRuGa2", "space_group": "R-3m", "property": "relaxed structure and formation energy", "method": {"name": "r²SCAN", "program": "dft", "known_error": "On alloys and other crystals with few anions or none in our tests, it missed measured formation enthalpies by 0.05 eV per atom and volumes by 1.5% on average. Its competing phases and elements may have used any of our builds. Put on one zero, their energies agreed within 0.13 meV per atom in nine of ten, but about one magnetic run in fifty ended in another state."}, "notes": ["A learned potential took the relaxation's first steps, and DFT finished it. No distortion of lower symmetry was looked for, except any that an order of spins or orbitals brings, so the crystal may be unstable against one.", "The hull is built from a list of measured and predicted phases of these elements, in the same method. Most of those were relaxed by a learned potential and then loosely by DFT, which in a few left the potential's cell as it was.", "In our tests the cohesive energies of 22 transition metals missed by 0.4 eV per atom on average, and a compound carries its elements' errors in proportion.", "The states at the Fermi level are averaged over about 0.1 eV.", "The formation energy is relative to fcc Sr (ferromagnetic in r²SCAN, unlike the real metal; the moments lower that metal by about 8 meV per Sr atom), hcp Ru and α-Ga.", "Our list of phases has no other structure of this formula, so none was compared."], "values": {"formation_energy_eV_per_atom": -0.394, "energy_above_hull_meV_per_atom": 58, "cohesive_energy_eV_per_atom": 3.84, "band_gap_eV": 0.0, "states_at_fermi_level_per_eV_per_atom": 0.42, "unenhanced_sommerfeld_coefficient_mJ_per_K2_per_mol_of_atoms": 0.98, "density_g_per_cm3": 6.21, "volume_Å3_per_atom": 21.93, "magnetic_order": "none", "dimensions_of_bonding": 3, "is_polar": false, "nearest_neighbours_Å": {"Ru–Ga": 2.53, "Sr–Ga": 3.3}, "neighbours": {"Sr": "8 Ga (6 at 3.30 and 2 at 3.40 Å) and 6 Ru at 3.72 Å", "Ru": "6 Ga at 2.53 Å and 6 Sr at 3.72 Å", "Ga": "3 Ru at 2.53 Å, 3 Ga at 2.73 Å and 4 Sr (3 at 3.30 and 1 at 3.40 Å)"}, "lowest_mixture_of_other_formulas": [{"formula": "SrGa2", "space_group": "P6/mmm", "share_of_atoms": 0.75, "formation_energy_eV_per_atom": -0.602, "structure_is_from": "the Materials Project"}, {"formula": "Ru", "share_of_atoms": 0.25}], "energy_above_that_mixture_meV_per_atom": 58}, "structure": {"cell": {"a": 4.252, "c": 16.804}, "sites": [["Sr", "3a", 0, 0, 0], ["Ru", "3b", 0, 0, 0.5], ["Ga", "6c", 0, 0, 0.2021]], "relaxed_in": "r²SCAN", "before_relaxation": {"source": "a calculated one from the Alexandria database", "space_group": "R-3m", "cell": {"a": 4.292, "c": 16.78}, "sites": [["Sr", "3a", 0, 0, 0], ["Ru", "3b", 0, 0, 0.5], ["Ga", "6c", 0, 0, 0.204]]}}, "notes_on_the_results": {"notes": ["No lower state came from starting with parallel or opposed spins."]}, "run_times": {"relaxation_and_ground_state": ["The learned potential PET-MAD, first guess at the structure, which DFT may not use (4 atoms): 12 s on 4 vCPUs (AMD EPYC).", "r²SCAN single point, 7 runs: from 5 s (4 atoms, 108 k-points, spin-polarised) to 24 s (8 atoms, 160 k-points, spin-polarised, light settings) on 4 vCPUs (AMD EPYC), summing to 72 s.", "r²SCAN single point (8 atoms, 256 k-points, spin-polarised, light settings): 8 s on 16 vCPUs (AMD EPYC).", "r²SCAN relaxation (4 atoms, 500 k-points, 4 steps): 8 s on 4 vCPUs (AMD EPYC).", "r²SCAN relaxation (4 atoms, 2,560 k-points, 5 steps): 11 s on 16 vCPUs (AMD EPYC).", "r²SCAN single point with band energies (4 atoms, 675 k-points, bands at 264 k-points): 11 s on 4 vCPUs (AMD EPYC).", "Together these used 12 vCPU-minutes."]}}